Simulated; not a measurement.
{"series": "Capture at the (-1/-2) level of Zn_Ga in β-Ga₂O₃, alone and with a neighbouring defect", "what_changes": "the neighbour", "about": "These values are gathered from the members' own records, and the series may have further members that aren't given here. A pair of members is compared in the methods that have both. The methods disagree on it if two put it in opposite orders, each by more than any stated margin, and it's otherwise too close to tell if one is within that margin. Signs are counted likewise. A percentage is null where the mean size is within the margin. Agreement between methods doesn't show that they're right.", "quantities": [{"quantity": "the level above the valence band, in eV", "methods_and_checks": ["DFT, in supercells of 120 to 224 sites, with the screened hybrid HSE06, r²SCAN with 1/ε∞ of exact exchange (DD-r²SCAN), the middle-range hybrid HISS and plain r²SCAN. Each has its own band edges and its own curves, along the line between the two charges' minima. A small v is a vacancy. HSE06's levels passed their lab check, missing 55 measured ones, mostly in Si, Ge and GaN, by 0.13 eV on average (10% of the gap), while HISS's and r²SCAN's failed it. HSE06's differences within a host missed by 0.14 eV, nearly their own mean size, its only three in oxides were about 0.4 eV too shallow, and no gate oxide or silicon nitride was checked."], "members": [{"member": "Zn_Ga–v_Ga", "note": "It lies on site 1 of Ga's 2 kinds (4 O at a mean 1.84 Å in the crystal) and site 2 of Ga's 2 kinds (6 O at a mean 2.00 Å in the crystal). -1 is never the stable charge. Its own record has further notes.", "HSE06": 1.42, "HISS": 1.94, "r²SCAN": 0.7}, {"member": "Be_Ga–Zn_Ga", "note": "It lies on site 1 of Ga's 2 kinds (4 O at a mean 1.84 Å in the crystal) and site 2 of Ga's 2 kinds (6 O at a mean 2.00 Å in the crystal). Its own record has further notes.", "HSE06": 1.86, "DD-r²SCAN": 2.69, "HISS": 2.52, "r²SCAN": 1.04}, {"member": "C_O–Zn_Ga", "note": "It lies on site 2 of Ga's 2 kinds (6 O at a mean 2.00 Å in the crystal) and site 3 of O's 3 kinds (3 Ga at a mean 1.87 Å in the crystal). Its own record has further notes.", "HSE06": 4.11, "DD-r²SCAN": 4.62, "HISS": 4.71, "r²SCAN": 3.02}]}, {"quantity": "the mean of the two charges' relaxation energies, in eV", "methods_and_checks": ["DFT, in supercells of 120 to 224 sites, with the screened hybrid HSE06, r²SCAN with 1/ε∞ of exact exchange (DD-r²SCAN), the middle-range hybrid HISS and plain r²SCAN. Each has its own band edges and its own curves, along the line between the two charges' minima. A small v is a vacancy. These missed their lab check: 20 in HSE06, mostly in GaN, were too large by 0.17 eV on average (53% of their mean), as an offset and not a factor, though changes within a host were good to 28%."], "members": [{"member": "Zn_Ga–v_Ga", "note": "It lies on site 1 of Ga's 2 kinds (4 O at a mean 1.84 Å in the crystal) and site 2 of Ga's 2 kinds (6 O at a mean 2.00 Å in the crystal). -1 is never the stable charge. Its own record has further notes."}, {"member": "Be_Ga–Zn_Ga", "note": "It lies on site 1 of Ga's 2 kinds (4 O at a mean 1.84 Å in the crystal) and site 2 of Ga's 2 kinds (6 O at a mean 2.00 Å in the crystal). Its own record has further notes. r²SCAN's rests on an extended curve.", "HSE06": 1.39, "DD-r²SCAN": 1.58, "HISS": 1.66, "r²SCAN": 0.99}, {"member": "C_O–Zn_Ga", "note": "It lies on site 2 of Ga's 2 kinds (6 O at a mean 2.00 Å in the crystal) and site 3 of O's 3 kinds (3 Ga at a mean 1.87 Å in the crystal). Its own record has further notes. HSE06's, DD-r²SCAN's, HISS's and r²SCAN's rest on an extended curve."}]}, {"quantity": "the classical barrier to capturing an electron, in eV, where the level is in the gap and the curves give one under 2.5", "methods_and_checks": ["DFT, in supercells of 120 to 224 sites, with the screened hybrid HSE06, r²SCAN with 1/ε∞ of exact exchange (DD-r²SCAN), the middle-range hybrid HISS and plain r²SCAN. Each has its own band edges and its own curves, along the line between the two charges' minima. A small v is a vacancy. These missed their lab check: half of 16 in HSE06 were 0.12 to 2.3 eV where the measured activation energy is under 0.09, so a high one doesn't show that the real capture is slow."], "members": [{"member": "Zn_Ga–v_Ga", "note": "It lies on site 1 of Ga's 2 kinds (4 O at a mean 1.84 Å in the crystal) and site 2 of Ga's 2 kinds (6 O at a mean 2.00 Å in the crystal). -1 is never the stable charge. Its own record has further notes."}, {"member": "Be_Ga–Zn_Ga", "note": "It lies on site 1 of Ga's 2 kinds (4 O at a mean 1.84 Å in the crystal) and site 2 of Ga's 2 kinds (6 O at a mean 2.00 Å in the crystal). Its own record has further notes."}, {"member": "C_O–Zn_Ga", "note": "It lies on site 2 of Ga's 2 kinds (6 O at a mean 2.00 Å in the crystal) and site 3 of O's 3 kinds (3 Ga at a mean 1.87 Å in the crystal). Its own record has further notes."}]}]}